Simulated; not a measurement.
{"formula": "CdSiAs2", "space_group": "I-42d", "property": "point defect", "of": {"defect": "interstitial As"}, "method": {"name": "HSE06 supercell at one k-point, with the atoms held where r²SCAN left them after a search in PBEsol, and corrected for its size", "program": "VASP 6.6.1, with our DFT code for the band gap and the permittivities, our DFT code for the step to the valence-band top, and pydefect 0.10.1 for the correction", "known_error": "This sort of defect wasn't checked systematically, but donors' levels deeper than 0.1 eV were 0.3 eV from measured ones on average, and anion vacancies' 0.5 eV. Any check of this hybrid's levels against measurement, here or in the notes, used r²SCAN's step from the supercell's highest filled level to the valence-band top. None was repeated with the hybrid's own step, which is used here. That step is calculated in our DFT code, and is taken to be the same in VASP."}, "notes": ["Charges from +3 to −3 were calculated, in a supercell of 48 atoms whose images lie 10.8 Å apart. There, at one mean-value k-point, away from Γ, VASP relaxed 25 defect structures with PBEsol, and then, with r²SCAN, the best at each charge that the defect held. A relaxation stops, often at its first step in the second functional, once it is predicted to gain under 4 meV more in the first or 8 meV in the second, and that gain is counted. One that runs out of steps may have up to 50 meV left. The size correction (after Kumagai and Oba) uses a static permittivity of 13.5 to 14.1 by axis.", "Each charge's spin was chosen in PBEsol, at a k-point that splits degenerate levels, so a higher one may be the true one. Only its likeliest places were calculated, so a lower one may have been missed. Only the nearest neighbours are listed, so longer bonds may be left out."], "caution": "Some of these results are doubtful; see the notes after them.", "structure": {"cell": {"a": 5.918, "c": 10.937}, "sites": [["Cd", "4a", 0, 0, 0], ["Si", "4b", 0, 0, 0.5], ["As", "8d", 0.2905, 0.25, 0.125]], "relaxed_in": "r²SCAN", "starting_structure": "a calculated one from the Materials Project"}, "values": {"host_band_gap_eV": 1.43, "stable_charges": [1, 0, -1], "transition_levels": [{"charges": "+1/0", "above_valence_band_eV": 0.96, "below_conduction_band_eV": 0.47}, {"charges": "0/-1", "above_valence_band_eV": 1.06, "below_conduction_band_eV": 0.37}]}, "ground_state": {"method": "r²SCAN", "program": "our DFT code", "energy_above_hull_meV_per_atom": 0, "magnetic_order": "none"}, "notes_on_the_results": {"notes": ["VASP then ran HSE06 on five of the defect's structures and on the perfect cell, with the atoms held. Those are the states that were stable in r²SCAN or might become so, and the hybrid hasn't tested any other charge. The valence-band top is the perfect cell's highest level, moved by HSE06's own step from its k-point to the true top, and the gap of 1.4 eV is HSE06's by our DFT code. The step from the perfect cell's highest filled level to the valence-band top is 0.41 eV, by two HSE06 runs in our DFT code on r²SCAN's structures: the perfect supercell at its one k-point, and the crystal's own cell on a k-mesh. Having only one k-point shifts that level, usually downwards through the exact exchange, and counting the step from it cancels that error.", "As the Fermi level rises through the gap, the defect's charge goes from +1 to 0, then −1. (+1/0) lies 0.96 eV above the valence-band top and 0.47 eV below the conduction-band bottom. (0/−1) lies 1.06 eV above the valence-band top and 0.37 eV below the conduction-band bottom.", "Counting from the valence-band top, the study from r²SCAN's energies, in the same gap, has (+1/0) at 0.83 eV; (0/−1) at 1.04 eV.", "At a charge of −1, it has 1 Si at 2.24 Å, 1 As at 2.44 Å and 2 Cd at 2.81 to 2.95 Å, and one As atom has moved 1.3 Å away from it. At a charge of 0, with one unpaired electron and 65% of the atoms' spin on two As, it has 1 Si at 2.27 Å, 1 As at 2.36 Å and 2 Cd at 2.85 to 2.93 Å, and one As atom has moved 1.3 Å away from it. At a charge of +1, it has 2 As at 2.42 to 2.47 Å and 1 Cd at 2.50 Å, and one Cd atom has moved 1.2 Å away from it.", "The charge 0 is stable by only 0.05 eV, which is within this method's error, so it may not be stable at all.", "The remaining notes are on the crystal's structure and ground state.", "At its size, the gap in r²SCAN is typically 20 to 40% too narrow, by our tests, and can be under half the real one."]}, "run_times": {"this_property": ["Our DFT code, r²SCAN single point (8 atoms, 75 k-points): 4 s on 4 vCPUs (AMD EPYC).", "Our DFT code, HSE06 single point with band energies (8 atoms, 75 k-points, bands at 4 k-points): 55 s on 16 vCPUs (Intel Xeon).", "Our DFT code, r²SCAN single point with band energies (8 atoms, 5×5×5 k-mesh, bands at 4 k-points): 9 s on 4 vCPUs (AMD EPYC).", "Our DFT code, r²SCAN DFPT Γ-point phonons, permittivity and Born charges with their ground state (8 atoms, 147 k-points, 147-point k-mesh for the density and further k-points of its own for the field's response): 3.1 min on 4 vCPUs (Intel Xeon 6975P-C).", "pydefect, finite-size charge corrections, 33 runs: 2 to 3 s each on 4 vCPUs, summing to 69 s.", "Our DFT code, HSE06 single point of the perfect supercell for the step to the valence-band top (48 atoms, 1 k-point): 12 s on 16 vCPUs (Intel Xeon).", "Our DFT code, HSE06 single point with band edges for the step to the valence-band top (8 atoms, 125 k-points): 12 s on 16 vCPUs (Intel Xeon).", "Its runs, timed or not, include those on the perfect crystal, and the semilocal search for the defect's structures."]}}